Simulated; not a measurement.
{"formula": "Hg3UTe2Br6", "space_group": "C2/m", "property": "effective masses", "method": {"name": "r²SCAN+U without spin–orbit coupling or phonons, as the bare bands' conductivity masses, averaged over each edge's carriers at 300 K", "program": "The DFT code and BoltzTraP2 26.3.1"}, "notes": ["A carrier's mass is the harmonic mean over directions.", "The distance to the next band is the least at one k-point, among the states within 0.1 eV of the edge.", "A density-of-states mass is that of one band with both spins which would hold as many carriers.", "The moments are held in their order, which a real crystal may have lost at 300 K. Another order, even of nearly the same energy, can halve or double a heavy mass.", "These masses can depend strongly on the U, and with the same U two codes differed by a quarter in one of our tests. Real carriers in such a crystal may hop as small polarons, which are left out.", "In reality an actinide's 5f bands are much changed by spin–orbit coupling and by correlation, which are left out, so the figures for any edge that is made of them are only a rough guide.", "Coordinates of k are in the reciprocal axes of the conventional cell.", "The remaining notes are on the crystal's structure and ground state.", "The ground state's moments on uranium are the spins alone, without the orbital moments that spin–orbit coupling brings. The real moments on uranium, and their order, may be quite different, or they may vanish.", "In our tests on UO₂, CeO₂ and CeF₃, the gap in r²SCAN+U was about 1 to 3 eV too narrow (against the measured gaps in Chen and Kaltsoyannis, J. Phys. Chem. C 126, 11426, 2022; Lukens et al., Chemical Science, 2023; and Itoh et al., Journal of Luminescence, 2009).", "With spin–orbit coupling a gap in r²SCAN+U is usually too narrow, so it needn't be nearer the real one than the gap without.", "r²SCAN+U can choose the wrong magnetic order, or give one to a crystal that really has none."], "caution": "Some of these results are doubtful; see the notes after them.", "values": {"electron_mass_mₑ": 11, "electron_masses_by_direction_mₑ": {"at 6° from [10−1]": 8.5, "along b": 8.8, "at 25° from the normal to the ab plane": 34}, "electron_density_of_states_mass_mₑ": 5.5, "effective_density_of_conduction_states_at_300_K_per_cm3": 3.2e+20, "conduction_bottom_at": "near k = (0, 0.25, 0)", "distance_to_the_next_conduction_band_of_its_spin_eV": 0.02, "distance_to_the_conduction_bottom_of_the_other_spin_eV": 0.1, "hole_mass_mₑ": 3.5, "hole_masses_by_direction_mₑ": {"at 30° from [101]": 2.2, "at 16° from [10−1]": 3.9, "along b": 6.7}, "hole_density_of_states_mass_mₑ": 3.3, "effective_density_of_valence_states_at_300_K_per_cm3": 1.5e+20, "valence_top_at": "zone-boundary point k = (1, 0, 0)", "distance_to_the_next_valence_band_of_its_spin_eV": 0.0, "distance_to_the_valence_top_of_the_other_spin_eV": 0.4}, "structure": {"cell": {"a": 16.521, "b": 8.022, "c": 7.162, "beta": 115.43}, "sites": [["Hg", "2a", 0, 0, 0], ["Hg", "4e", 0.25, 0.25, 0], ["U", "2d", 0, 0.5, 0.5], ["Te", "4i", 0.1827, 0, 0.15], ["Br", "4i", 0.4061, 0, 0.0623], ["Br", "8j", 0.1119, 0.2502, 0.4804]], "relaxed_in": "r²SCAN+U (U = 1 eV on uranium)", "starting_structure": "a calculated one from the Alexandria database"}, "ground_state": {"method": "r²SCAN+U", "program": "dft", "energy_above_hull_meV_per_atom": 32, "magnetic_order": "ferromagnetic", "kind_of_order_is_decided_in_this_method": false}, "notes_on_the_results": {"notes": ["HSE06 puts the conduction bottom at Γ, so the electrons' masses may differ from these.", "The remaining notes are on the crystal's structure and ground state.", "The magnetic order is undecided, since the lowest states are too close to rank with confidence. The spins lie 7.2 Å or more apart and hardly couple, so they would be paramagnetic at all but the lowest temperatures.", "The gap depends on the order: in r²SCAN+U and on the same k-points, another state, with opposed spins and no net moment, has a gap that is 0.09 eV wider."], "on_the_method": {"known_error": "We have no test on magnets or on bands as narrow as its electrons' and holes', whose masses depend strongly on the functional and the U, and whose real carriers often hop as small polarons."}}, "run_times": {"this_property": ["r²SCAN+U single point with band energies, 5 runs (12 atoms, 128 k-points, spin-polarised): from 71 s (bands at 42 k-points) to 3.3 min (bands at 320 k-points) on 16 vCPUs, summing to 12 min.", "BoltzTraP2, band interpolation and Boltzmann transport (12 atoms, 8 bands, 548 irreducible k-points): 5 s on 4 vCPUs (AMD EPYC).", "Together these used 3.1 vCPU-hours."]}}